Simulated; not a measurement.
{"property": "adsorption energy", "adsorbate": "MeSH", "adsorbate_name": "methanethiol", "adsorbate_formula": "CH4S", "surface": "bare Mo(110)", "series": ["Adsorption of H2S and the thiols, RSH, on bare Mo(110), changing the group R", "Adsorption of MeSH on the close-packed faces of bare metals, changing the metal", "Adsorption of MeSH on the metals, nitrides and oxides that meet in selective deposition, changing the surface"], "definition": "The energy of the slab with one adsorbate, less those of the relaxed clean slab and the free adsorbate, so that a negative one means binding. It has no zero-point, thermal or spin–orbit term.", "method": "Plane-wave PAW DFT, with a dipole correction and Gaussian smearing of 0.2 eV, extrapolated to none. r²SCAN+rVV10 relaxed the slabs at a cutoff of 570 eV with a Γ-centred 3×3 mesh. rev-vdW-DF2, vdW-DF2 and RPBE each relaxed the lowest structure and its references again, with no search of its own (so a looser form may be lower in it) and with the slab scaled to its own lattice, at 510 eV (570 for vdW-DF2). The free adsorbate is in a box, at Γ with 0.01 eV of smearing. The DFT code's cutoffs are the middle of a smooth edge, and its single points have its search for lower electronic states. The slab's runs have no spin.", "slab": "The slab was cut from the bulk crystal, with 4 atomic layers. The lowest 2 are held at the bulk's places. Its cell has 64 Mo, and one adsorbate on one side, which is 0.89 per nm².", "search": "The learned potential PET-MAD with D3 and another learned potential proposed poses from 208 starts and 48 further moves. DFT took a few steps in 12 trials, and went on to relax 4. The search was for the whole molecule, and didn't look for its reactions, whose products may lie much lower. Starts were put in contact, so a barrier may lie between the gas and a structure here.", "known_errors": "Against 16 measured energies of NH₃ and small organic molecules on Cu, Ag, Au and Pt, r²SCAN+rVV10 failed our check. It missed them by 0.22 eV on average (31% of their mean), always binding too strongly, and changes between like cases by 0.22 eV (42%). The other methods' errors in the energies were 11% in rev-vdW-DF2, 34% in vdW-DF2 and 55% in RPBE (4 cases). Against the RPA on its own structures, on Cu, Ru, Mo and TiN, r²SCAN+rVV10 bound molecules more strongly by 0.42 eV on average (44%, in 38 cases), and atoms and radicals by 0.45 eV (12%, in 17). rev-vdW-DF2 did so by 21% and 13%. In 70 random cases, two searches that were at least as thorough as this one differed by over 0.05 eV in five (by up to 1.2 eV, or about 50%), and in a sixth only one of them found a minimum with the molecule whole. So a lower structure is missed in a few per cent or more. In 25 cases, 1.3 to 2 times the area moved the energy by 0.02 eV on average (1%), and 0.19 at most. On ten metallic faces two more held layers moved CO's and O's energies by 0.06 eV on average (2%), and by 0.13 at most.", "adsorption_energy_eV": {"r²SCAN+rVV10": -1.8, "rev-vdW-DF2": -1.63, "vdW-DF2": -0.98, "RPBE": -0.91}, "agreement": "The 4 functionals agree on the sign. They span 0.89 eV, or 49% of r²SCAN+rVV10's value.", "lower_product_from_another_start": {"about": "So in r²SCAN+rVV10 the whole adsorbate is at best metastable. The barrier to this wasn't calculated and may be high, and other products may lie lower.", "binding": "It is split into CH3S (bonded to the surface's Mo) and H (bonded to the surface's Mo). Within the adsorbate 1 S–H bond opened.", "energy_from_the_same_zero_eV": {"r²SCAN+rVV10": -3.54, "rev-vdW-DF2": -3.24, "vdW-DF2": -2.44, "RPBE": -2.49}}, "log10_of_the_desorption_rate_per_s": {"about": "Only an estimate, which takes the binding energy for the barrier. Its prefactor of 1e15 per second is assumed, and could be off by two or three powers of ten. Each 0.1 eV of error in the energy is about another, and r²SCAN+rVV10 mostly binds too strongly, so the true rate is probably higher, and may lie outside the range. A reaction may come first.", "150 °C": {"r²SCAN+rVV10": -6, "range_over_the_functionals": [-6, 4]}, "300 °C": {"r²SCAN+rVV10": -1, "range_over_the_functionals": [-1, 7]}}, "in_r²SCAN+rVV10": {"geometry": {"about": "A bond here is a distance within 0.4 Å of the sum of two covalent radii, or 0.3 Å with H.", "binding": "Its S is bonded to 2 Mo of the surface.", "bonds_to_the_surface": {"adsorbate S (which had bonds to 1 C and 1 H) to surface Mo": {"ang": [2.43, 2.44], "bond_index_ICOBI": [0.44, 0.43]}}, "height_of_its_lowest_S_over_the_outermost_Mo_ang": 2.05, "its_most_changed_bonds_free_and_adsorbed_ang": {"S–H": [[1.342, 1.361]], "S–C": [[1.813, 1.827]], "C–H": [[1.087, 1.091], [1.088, 1.089], [1.088, 1.089]]}, "angles_free_and_adsorbed_deg": {"at its bonded S": [[97.0], [95.4]]}, "largest_move_in_the_slab_but_for_H_ang": {"Mo": 0.09}, "shortest_distance_to_its_periodic_images_ang": 7.84}, "parts_of_the_energy_eV": {"straining_the_slab": 0.11, "straining_the_adsorbate": 0.02, "joining_the_two_in_those_shapes": -1.93}, "rVV10's_term_within_the_whole_eV": -0.32, "bader_charges_e": {"net_on_the_adsorbate's_atoms": -0.2, "at_its_closest_bonds_before_and_after": {"adsorbate S (which had bonds to 1 C and 1 H)": [0.02, -0.24], "surface Mo": [-0.07, 0.12]}}, "dipole_of_the_free_adsorbate_debye": 1.59, "work_function_clean_and_covered_eV": [4.74, 3.91], "d_band_centre_of_the_clean_site_from_the_fermi_level_eV": {"Mo": -0.22}, "vibrations": {"about": "Harmonic and unscaled. The slab is fixed but for atoms bonded to the adsorbate (unless 6.5 or more times as heavy as their partner), so some modes are partly the slab's. The zero-point change is with all of it fixed. The adsorbed list has only modes with over 12% of their kinetic energy on the adsorbate. Modes against the surface are rough, and those under 100 cm⁻¹ aren't listed.", "free_per_cm": [3139, 3135, 3045, 2685, 1483, 1469, 1348, 1098, 976, 801, 710, 241], "adsorbed_per_cm": [3146, 3118, 3014, 2447, 1442, 1430, 1311, 1077, 935, 826, 658, 552, 291, 270, 204, 160, 151, 145, 134, 133, 126], "change_of_zero_point_energy_on_adsorption_eV": 0.05}, "other_relaxed_structures": [{"binding": "Its S is bonded to 3 Mo of the surface, in a hollow with no atom of the next layer beneath it.", "closest_bonds": ["adsorbate S (which had bonds to 1 C and 1 H) to surface Mo, 2.45 Å", "adsorbate S (which had bonds to 1 C and 1 H) to surface Mo, 2.45 Å"], "energy_from_the_same_zero_eV": -1.56}], "structure": {"about": "In Å, from the slab's nearest atom, with z along the outward normal.", "cell_ang": [[10.891, 0.0, 0.0], [-3.63, 10.268, 0.0], [0.0, 0.0, 28.0]], "adsorbate": ["C 1.39 -1.31 3.30", "S 1.40 -0.03 1.99", "H 1.40 -2.27 2.79", "H 2.29 -1.19 3.90", "H 0.49 -1.19 3.89", "H 1.37 1.03 2.84"], "nearest_atoms_of_the_slab": ["Mo 0.00 0.00 0.00", "Mo 2.81 -0.08 0.00", "Mo 0.95 -2.63 -0.10", "Mo 1.86 2.56 -0.10", "Mo 3.68 -2.63 -0.07", "Mo -0.88 2.56 -0.07", "Mo 1.87 -5.18 -0.07", "Mo -1.78 -2.60 -0.07", "Mo 0.96 1.24 -2.19", "Mo 1.85 -1.31 -2.19"]}}, "as_the_other_functionals_relaxed_it": {"rev-vdW-DF2": {"lattice_longer_by_percent": 0.1, "bond_from_its_S_to_Mo_ang": 2.44}, "vdW-DF2": {"lattice_longer_by_percent": 2.7, "bond_from_its_S_to_Mo_ang": 2.54}, "RPBE": {"lattice_longer_by_percent": 1.0, "bond_from_its_S_to_Mo_ang": 2.47}}, "orbital_levels_from_the_vacuum_eV": {"about": "An empty level within 1.2 eV of the vacuum is left out.", "r²SCAN+rVV10": {"free_adsorbate": {"highest_filled": -5.79}}}, "runs_below": "They are those on the slab with its adsorbate, and any that ran out of memory. The references' had like inputs, and are left out with their warnings. The first steps were stopped after six on purpose, which the DFT code can call a failure.", "run_times": ["relaxations with a learned potential, and not DFT (70 atoms): 8 s on one shared H100.", "search for poses with the learned potential PET-MAD-S 1.6.0 and D3 (70 atoms): 792 s on 16 vCPUs (AMD EPYC).", "r²SCAN+rVV10 first steps from several poses in the DFT code, 4 runs (70 atoms): 1,021 to 1,928 s each on 8 vCPUs (AMD EPYC).", "r²SCAN+rVV10 relaxation, 4 runs (70 atoms): 198 to 1,373 s each on 8 vCPUs (AMD EPYC).", "r²SCAN+rVV10 forces at displaced structures, for vibrations, in the DFT code (70 atoms): 8,682 s on 8 vCPUs (AMD EPYC).", "run in the DFT code that needed more memory, 2 runs: 310 to 649 s each on 8 vCPUs (AMD EPYC, Intel Xeon).", "r²SCAN+rVV10 single point (70 atoms): 493 s on 16 vCPUs (AMD EPYC).", "r²SCAN+rVV10 single point, 2 runs (70 atoms): 510 to 521 s each on 8 vCPUs (AMD EPYC, Intel Xeon).", "rev-vdW-DF2 relaxation, 2 runs (70 atoms): 363 to 389 s each on 8 vCPUs (AMD EPYC).", "rev-vdW-DF2 single point, 2 runs (70 atoms): 103 to 156 s each on 8 vCPUs (AMD EPYC).", "vdW-DF2 relaxation, 2 runs (70 atoms): 359 to 702 s each on 8 vCPUs (AMD EPYC).", "vdW-DF2 single point, 2 runs (70 atoms): 85 to 107 s each on 16 vCPUs (AMD EPYC).", "RPBE relaxation, 2 runs (70 atoms): 334 to 350 s each on 8 vCPUs (AMD EPYC).", "RPBE single point, 2 runs (70 atoms): 148 to 157 s each on 8 vCPUs (AMD EPYC)."]}